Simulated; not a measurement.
{"property": "hyperfine couplings of a paramagnetic defect, as ESR and ENDOR would see them", "host": "wurtzite GaN", "formula": "GaN", "defect": "Fe on a site of Ga next to S on a site of N", "symbol": "Fe_Ga–S_N", "charge": 1, "spin_S": "5/2", "method": "Every coupling is calculated by DFT, and not measured, in the plane-wave PAW program VASP 6.6.1 (a patched build), with the tensors as in Szász, Hornos, Marsman and Gali (Phys. Rev. B 88, 075202). Each is under its method's name: the screened hybrid HSE06; DD-PBE0, an unscreened hybrid with a share of 1/ε∞ = 0.184 of exact exchange (with ε∞ from r²SCAN in our DFT code); the meta-GGA r²SCAN; or the GGA PBEsol. With less exact exchange a trapped carrier tends to spread further. The cell has 156 sites, on r²SCAN's lattice from our DFT code, with the Γ point alone, a cutoff of 405 eV and the PAW files Fe_pv, Ga_d_GW, N and S_GW. The starting structure and the spin came from an earlier search over sites, shapes and spins, in r²SCAN and HSE06 in our DFT code. HSE06 relaxed it at that spin, aiming at forces under 0.05 eV/Å. Each method was then made self-consistent at that one structure and spin, from HSE06's orbitals. To show the one k-point's error, which is probably smaller in the hybrids, PBEsol was also run on a 2×2×2 Monkhorst–Pack mesh. The contact term includes VASP's perturbative term for the core's polarisation at Fe and N, which VASP finds with a GGA's potential in every method. It leaves out the frozen core's polarisation at Ga and S. No zero-field splitting is given, since this method can't give one for spins on heavier atoms or on separate anions. The calculation is scalar-relativistic, with no spin–orbit coupling, and so has no g shift and no orbital term. It has no vibrations either. Nuclear spins, moments and abundances are from EasySpin's table, after Stone (IAEA INDC(NDS)-0658 and 0650).", "lab_check": "For transition-metal guests' own nuclei, the method missed its check against 28 measured couplings: HSE06's median error in a coupling's size was 39%, with 8 within 30%. DD-PBE0's was 39%, r²SCAN's 51% and PBEsol's 48%. Even the 16 d³ and d⁵ ions of V to Fe, which have little orbital moment, were all too small in size in HSE06, by 30 to 57%. The 5 d⁷ and d⁸ ions of Co, Ni and Cu, whose orbital term is left out, were all too large, by 15 to 216%. For nuclei other than transition-metal guests' own, the method passed its check against 73 measured couplings of 45 centres: HSE06's median error in a coupling's size was 7%, with 65 within 30%. DD-PBE0's was 7%, r²SCAN's 10% and PBEsol's 19%. HSE06's median error in 16 measured quadrupole couplings' sizes was 8%, and 58 of 71 centres had the point group of their source's model. Signs weren't checked, and many of the measured values were read from abstracts or from others' tables. Another 8 measured centres have no finished calculation.", "known_error": "In tests in HSE06 on a few centres, the largest coupling of the atom with the most spin changed by up to 7% in a cell twice as large (5 centres, in SiC, AlN, Si₃N₄ and HfO₂), by up to 3% with a higher cutoff and finer grids (9 centres), and by under 1% when relaxed further (10). In the first two of those tests, weaker couplings changed by up to 11% and 6%. All of those were at the Γ point. For five more centres in smaller cells of InGaZnO₄, In₂O₃ and ZnO, three of them at a mean-value point, the higher cutoff and finer grids changed none by over 4%. In narrower gaps the spin reaches further, and the errors are larger: for Se⁺ in Si, in PBEsol, 512 sites on a mesh changed the nearest Si's coupling by about 20%, and a weaker one by over a factor of two. Each PAW file was tested on a few small radicals or free ions, against all-electron X2C in PySCF in the same functional, with the coupling's operator by our own code. Each isotope below has VASP's error in a for the worst test with s-like spin, and for the worst with pure p or d spin, whose a comes from polarisation alone, where there was such a test. Those errors are percentages of the all-electron HSE06 value, and a positive one lies on the side away from zero. With p or d spin, much of r²SCAN's and PBEsol's difference from HSE06 in a is this error in the core's treatment, so b and the atoms' spins compare the functionals more fairly. The field gradients weren't tested in that way. Quadrupole couplings of B, Zn, Ga, Ge and In may be somewhat off. Searching 61 defects again, with three times the random moves, found a lower state at 7 of their 183 stable charges (4%).", "definitions": "Couplings are for H = S·A·I, with the state's whole spin S, and include the sign of the isotope's magnetic moment. The isotropic part a is the contact term. The axial part b is half of the dipolar principal value of largest size, so an axial tensor has a + 2b along its axis and a − b across it. At g = 2, 28.0 MHz splits a line by 1 mT. Vzz is the electric field gradient's principal value of largest size, and η is |Vxx − Vyy|/|Vzz|. In the methods other than HSE06, b and Vzz are from the principal values whose axes lie nearest to HSE06's. An atom's spin is the net spin, in electrons, of all the space that is nearer to it than to any other atom, so a vacancy's is shared among its neighbours. The parts by angular momentum are those within its PAW sphere, which misses much of a diffuse orbital and can take in some of a neighbour's. Places are in Å from the defect's middle. They and the axes are in the Cartesian frame of the primitive cell below. A small v is a vacancy.", "notes": ["Spin lies in the d shell of Fe. Except in high-spin d⁵ and octahedral d³, the missing orbital term can change its couplings by up to a factor of three, or even their sign."], "structure_in_HSE06": {"in_words": "One Fe lies 0.42 Å from a 4-fold site of Ga, with 3 N at 1.93 Å and 1 S at 2.29 Å. One S lies on a 4-fold site of N, with 3 Ga at 2.26 Å and 1 Fe at 2.29 Å. Those two atoms are 2.29 Å apart.", "atoms_as_element_x_y_z_spin": ["Fe 0.00 0.00 -1.15 4.07", "S 0.00 0.00 1.15 0.12", "N -1.65 -0.95 -1.42 0.18", "N 1.65 -0.95 -1.42 0.18", "N 0.00 1.91 -1.42 0.18", "Ga -1.83 -1.05 1.95 0.01", "Ga 0.00 2.11 1.95 0.01", "Ga 1.83 -1.05 1.95 0.01"]}, "spin_on_all_atoms_by_element": {"HSE06": {"Fe": 4.07, "Ga": 0.11, "N": 0.7, "S": 0.12}, "DD-PBE0": {"Fe": 4.0, "Ga": 0.12, "N": 0.75, "S": 0.13}, "r²SCAN": {"Fe": 3.92, "Ga": 0.13, "N": 0.81, "S": 0.14}, "PBEsol": {"Fe": 3.74, "Ga": 0.18, "N": 0.93, "S": 0.15}, "PBEsol on the mesh": {"Fe": 3.74, "Ga": 0.19, "N": 0.92, "S": 0.15}}, "isotopes": {"³³S": {"I": "3/2", "γ/2π_MHz/T": 3.272, "Q_barn": -0.0678, "natural_abundance_percent": 0.76, "tests_on_radicals": {"with s-like spin": {"all_electron_a_in_HSE06_MHz": 230, "VASP's_error_percent": {"HSE06": 1, "r²SCAN": -3, "PBEsol": 3}}, "with pure p spin": {"all_electron_a_in_HSE06_MHz": 34.3, "VASP's_error_percent": {"HSE06": -1, "r²SCAN": -18, "PBEsol": 18}}, "VASP's_error_in_b_in_HSE06_percent": 0}}, "⁵⁷Fe": {"I": "1/2", "γ/2π_MHz/T": 1.379, "natural_abundance_percent": 2.119, "tests_on_radicals": {"with pure d spin": {"all_electron_a_in_HSE06_MHz": -40.0, "VASP's_error_percent": {"HSE06": -3, "r²SCAN": 23, "PBEsol": 2}}}}, "⁶⁹Ga": {"I": "3/2", "γ/2π_MHz/T": 10.248, "Q_barn": 0.171, "natural_abundance_percent": 60.108, "tests_on_radicals": {"with s-like spin": {"all_electron_a_in_HSE06_MHz": 1783, "VASP's_error_percent": {"HSE06": -1, "r²SCAN": -3, "PBEsol": 0}}, "with pure p spin": {"all_electron_a_in_HSE06_MHz": -310, "VASP's_error_percent": {"HSE06": 22, "r²SCAN": 31, "PBEsol": 5}}, "VASP's_error_in_b_in_HSE06_percent": -2}}, "¹⁴N": {"I": "1", "γ/2π_MHz/T": 3.078, "Q_barn": 0.02044, "natural_abundance_percent": 99.632, "tests_on_radicals": {"with s-like spin": {"all_electron_a_in_HSE06_MHz": 127, "VASP's_error_percent": {"HSE06": 2, "r²SCAN": 13, "PBEsol": 5}}, "with pure p spin": {"all_electron_a_in_HSE06_MHz": 26.2, "VASP's_error_percent": {"HSE06": 6, "r²SCAN": 67, "PBEsol": 22}}, "VASP's_error_in_b_in_HSE06_percent": 3}}}, "about_the_shells": "No symmetry was imposed on the runs. The approximate point group has those of the crystal's operations that keep the nearby atoms within 0.07 Å (0.2 Å in a flexible network, if its bonds match), and the main spins and their couplings within 15%, in HSE06 or on a mesh if one was run. Spins and tensors are averaged over it, since the supercell and its k-point often have less symmetry than the defect. Where they split like nuclei by more than that, the group found is too low. A shell is the nuclei of one element that lie about as far from the defect's middle and whose principal values match within about 5% of the largest, by symmetry or by chance. Its values are their mean, and its place, neighbours and axis are those of one of them. Only the defect's own atoms, those with the most spin and the most strongly coupled are given, and none that lies nearly as close to the defect's image in the next cell. The values are for one frozen structure, whose spin can be gathered on fewer atoms than ESR finds. A real centre that hops or tunnels between like distortions shows their average, and one on another of the host's sites may differ.", "approximate_point_group": "C3v", "shells": [{"nucleus": "³³S", "count": 1, "role": "the defect's own", "place_Å": "0.00 0.00 1.15", "from_the_nearest_atom_with_the_most_spin_Å": 2.29, "neighbours": "3 Ga at 2.26 Å and 1 Fe at 2.29 Å", "spin_on_each_atom": {"HSE06": 0.122, "DD-PBE0": 0.129, "r²SCAN": 0.139, "PBEsol": 0.151, "PBEsol on the mesh": 0.151}, "spin_in_its_sphere_in_HSE06": {"s": 0.012, "p": 0.069, "d": 0.004}, "isotropic_a_MHz": {"HSE06": 11.9, "DD-PBE0": 11.9, "r²SCAN": 13.3, "PBEsol": 12.0, "PBEsol on the mesh": 11.9}, "axial_b_MHz": {"HSE06": 2.05, "DD-PBE0": 2.1, "r²SCAN": 2.11, "PBEsol": 2.05, "PBEsol on the mesh": 2.07}, "principal_values_in_HSE06_MHz": [16.0, 9.88, 9.88], "axis_of_b_in_HSE06": "0.00 0.00 1.00", "quadrupole_coupling_eQVzz/h_MHz": {"HSE06": 0.9, "DD-PBE0": 0.87, "r²SCAN": 0.95, "PBEsol": 1.19, "PBEsol on the mesh": 1.21}, "η_in_HSE06": 0.0}, {"nucleus": "⁵⁷Fe", "count": 1, "role": "the defect's own and the one with the most spin in HSE06", "place_Å": "0.00 0.00 -1.15", "neighbours": "3 N at 1.93 Å and 1 S at 2.29 Å", "spin_on_each_atom": {"HSE06": 4.073, "DD-PBE0": 4.001, "r²SCAN": 3.921, "PBEsol": 3.739, "PBEsol on the mesh": 3.74}, "spin_in_its_sphere_in_HSE06": {"s": 0.029, "p": 0.083, "d": 3.871}, "isotropic_a_MHz": {"HSE06": -8.68, "DD-PBE0": -7.63, "r²SCAN": -3.74, "PBEsol": -3.9, "PBEsol on the mesh": -4.01}, "core's_part_of_a_in_HSE06_MHz": -26.7, "axial_b_MHz": {"HSE06": -0.2, "DD-PBE0": -0.17, "r²SCAN": -0.22, "PBEsol": -0.13, "PBEsol on the mesh": -0.13}, "principal_values_in_HSE06_MHz": [-9.08, -8.48, -8.48], "axis_of_b_in_HSE06": "0.00 0.00 1.00"}, {"nucleus": "⁶⁹Ga", "count": 6, "place_Å": "3.20 0.00 -0.74", "from_the_nearest_atom_with_the_most_spin_Å": 3.23, "neighbours": "4 N at 1.94 to 1.96 Å", "spin_on_each_atom": {"HSE06": 0.01, "DD-PBE0": 0.011, "r²SCAN": 0.011, "PBEsol": 0.015, "PBEsol on the mesh": 0.015}, "spin_in_its_sphere_in_HSE06": {"s": 0.002, "p": 0.005, "d": 0.004}, "isotropic_a_MHz": {"HSE06": 7.4, "DD-PBE0": 8.14, "r²SCAN": 8.77, "PBEsol": 11.7, "PBEsol on the mesh": 12.7}, "axial_b_MHz": {"HSE06": 1.14, "DD-PBE0": 1.19, "r²SCAN": 1.2, "PBEsol": 1.37, "PBEsol on the mesh": 1.35}, "principal_values_in_HSE06_MHz": [9.67, 6.6, 5.93], "axis_of_b_in_HSE06": "0.86 0.40 0.33", "quadrupole_coupling_eQVzz/h_MHz": {"HSE06": -5.43, "DD-PBE0": -5.43, "r²SCAN": -5.39, "PBEsol": -5.41, "PBEsol on the mesh": -5.45}, "η_in_HSE06": 0.49}, {"nucleus": "⁶⁹Ga", "count": 3, "place_Å": "1.63 -0.94 -3.38", "from_the_nearest_atom_with_the_most_spin_Å": 2.92, "neighbours": "4 N at 1.93 to 1.96 Å", "spin_on_each_atom": {"HSE06": 0.006, "DD-PBE0": 0.008, "r²SCAN": 0.008, "PBEsol": 0.013, "PBEsol on the mesh": 0.013}, "spin_in_its_sphere_in_HSE06": {"s": 0.002, "p": 0.003, "d": 0.004}, "isotropic_a_MHz": {"HSE06": 5.84, "DD-PBE0": 6.4, "r²SCAN": 6.42, "PBEsol": 9.06, "PBEsol on the mesh": 9.33}, "axial_b_MHz": {"HSE06": 1.04, "DD-PBE0": 1.12, "r²SCAN": 1.14, "PBEsol": 1.41, "PBEsol on the mesh": 1.43}, "principal_values_in_HSE06_MHz": [7.92, 5.16, 4.42], "axis_of_b_in_HSE06": "-0.19 0.11 0.98", "quadrupole_coupling_eQVzz/h_MHz": {"HSE06": -10.1, "DD-PBE0": -10.1, "r²SCAN": -9.89, "PBEsol": -9.85, "PBEsol on the mesh": -9.89}, "η_in_HSE06": 0.9}, {"nucleus": "¹⁴N", "count": 3, "place_Å": "1.65 -0.95 -1.42", "from_the_nearest_atom_with_the_most_spin_Å": 1.93, "neighbours": "1 Fe at 1.93 Å and 3 Ga at 1.94 to 1.96 Å", "spin_on_each_atom": {"HSE06": 0.182, "DD-PBE0": 0.192, "r²SCAN": 0.204, "PBEsol": 0.221, "PBEsol on the mesh": 0.219}, "spin_in_its_sphere_in_HSE06": {"s": 0.008, "p": 0.113}, "isotropic_a_MHz": {"HSE06": 4.04, "DD-PBE0": 3.84, "r²SCAN": 5.26, "PBEsol": 3.12, "PBEsol on the mesh": 3.21}, "core's_part_of_a_in_HSE06_MHz": -1.75, "axial_b_MHz": {"HSE06": 0.89, "DD-PBE0": 0.9, "r²SCAN": 0.92, "PBEsol": 0.85, "PBEsol on the mesh": 0.85}, "principal_values_in_HSE06_MHz": [5.81, 3.26, 3.03], "axis_of_b_in_HSE06": "0.83 -0.48 -0.29", "quadrupole_coupling_eQVzz/h_MHz": {"HSE06": -1.05, "DD-PBE0": -1.04, "r²SCAN": -1.05, "PBEsol": -1.01, "PBEsol on the mesh": -1.01}, "η_in_HSE06": 0.33}, {"nucleus": "⁶⁹Ga", "count": 1, "place_Å": "0.00 0.00 -5.91", "from_the_nearest_atom_with_the_most_spin_Å": 4.77, "neighbours": "4 N at 1.94 to 1.98 Å", "spin_on_each_atom": {"HSE06": 0.004, "DD-PBE0": 0.005, "r²SCAN": 0.005, "PBEsol": 0.006, "PBEsol on the mesh": 0.006}, "spin_in_its_sphere_in_HSE06": {"s": 0.001, "p": 0.004, "d": 0.001}, "isotropic_a_MHz": {"HSE06": 2.72, "DD-PBE0": 3.1, "r²SCAN": 4.37, "PBEsol": 5.95, "PBEsol on the mesh": 5.26}, "axial_b_MHz": {"HSE06": 0.63, "DD-PBE0": 0.66, "r²SCAN": 0.7, "PBEsol": 0.76, "PBEsol on the mesh": 0.77}, "principal_values_in_HSE06_MHz": [3.98, 2.09, 2.09], "axis_of_b_in_HSE06": "0.00 0.00 1.00", "quadrupole_coupling_eQVzz/h_MHz": {"HSE06": 8.63, "DD-PBE0": 8.4, "r²SCAN": 8.12, "PBEsol": 7.51, "PBEsol on the mesh": 7.66}, "η_in_HSE06": 0.0}, {"nucleus": "⁶⁹Ga", "count": 3, "place_Å": "1.83 -1.05 1.95", "from_the_nearest_atom_with_the_most_spin_Å": 3.75, "neighbours": "3 N at 1.91 Å and 1 S at 2.26 Å", "spin_on_each_atom": {"HSE06": 0.006, "DD-PBE0": 0.007, "r²SCAN": 0.007, "PBEsol": 0.01, "PBEsol on the mesh": 0.01}, "spin_in_its_sphere_in_HSE06": {"p": 0.002, "d": 0.002}, "isotropic_a_MHz": {"HSE06": -2.16, "DD-PBE0": -2.21, "r²SCAN": -2.48, "PBEsol": -1.61, "PBEsol on the mesh": -1.45}, "axial_b_MHz": {"HSE06": 0.61, "DD-PBE0": 0.64, "r²SCAN": 0.63, "PBEsol": 0.8, "PBEsol on the mesh": 0.8}, "principal_values_in_HSE06_MHz": [-2.96, -2.58, -0.95], "axis_of_b_in_HSE06": "0.76 -0.44 0.48", "quadrupole_coupling_eQVzz/h_MHz": {"HSE06": 42.5, "DD-PBE0": 42.1, "r²SCAN": 40.8, "PBEsol": 40.1, "PBEsol on the mesh": 40.0}, "η_in_HSE06": 0.07}, {"nucleus": "¹⁴N", "count": 1, "place_Å": "0.00 0.00 -3.93", "from_the_nearest_atom_with_the_most_spin_Å": 2.79, "neighbours": "4 Ga at 1.96 to 1.98 Å", "spin_on_each_atom": {"HSE06": 0.026, "DD-PBE0": 0.027, "r²SCAN": 0.028, "PBEsol": 0.033, "PBEsol on the mesh": 0.033}, "spin_in_its_sphere_in_HSE06": {"s": 0.003, "p": 0.018}, "isotropic_a_MHz": {"HSE06": 1.38, "DD-PBE0": 1.49, "r²SCAN": 1.84, "PBEsol": 2.05, "PBEsol on the mesh": 1.9}, "core's_part_of_a_in_HSE06_MHz": -0.24, "axial_b_MHz": {"HSE06": 0.42, "DD-PBE0": 0.42, "r²SCAN": 0.43, "PBEsol": 0.41, "PBEsol on the mesh": 0.42}, "principal_values_in_HSE06_MHz": [2.23, 0.95, 0.95], "axis_of_b_in_HSE06": "0.00 0.00 1.00", "quadrupole_coupling_eQVzz/h_MHz": {"HSE06": 0.18, "DD-PBE0": 0.16, "r²SCAN": 0.15, "PBEsol": 0.13, "PBEsol on the mesh": 0.13}, "η_in_HSE06": 0.0}], "agreement_between_methods": {"about": "Each is against HSE06. The overlap is 1 − Σ|s − s′|/Σ(|s| + |s′|) over all atoms, and is 1 where their spins are the same. The counts and the mean are over the shells above that have a principal value of 5 MHz or more in HSE06, and the mean is of the changes' sizes, in the principal value whose axis lies nearest to that of HSE06's largest.", "DD-PBE0": {"overlap_of_the_atoms'_spins": 0.99, "shells_with_the_same_sign_of_a": "5 of 5", "same_strongest_shell": true, "mean_change_in_the_largest_principal_value_percent": 7}, "r²SCAN": {"overlap_of_the_atoms'_spins": 0.97, "shells_with_the_same_sign_of_a": "5 of 5", "same_strongest_shell": true, "mean_change_in_the_largest_principal_value_percent": 22}, "PBEsol": {"overlap_of_the_atoms'_spins": 0.93, "shells_with_the_same_sign_of_a": "5 of 5", "same_strongest_shell": true, "mean_change_in_the_largest_principal_value_percent": 34}}, "host_crystal": {"space_group": "P6_3mc", "primitive_cell_Å": ["3.1839 0.0000 0.0000", "-1.5920 2.7574 0.0000", "0.0000 0.0000 5.1846"], "supercell_matrix": [[3, -1, 1], [-2, -3, 2], [1, -2, -2]], "nearest_image_Å": 12.6}, "run_times": ["a rough start in PBEsol or PBEsol+U, an HSE06 relaxation, and the couplings in HSE06 and then in the three other methods, and in PBEsol on a mesh, in VASP (156 atoms): 6,684 s on 32 vCPUs (AMD EPYC)."]}